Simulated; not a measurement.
{"material": "amorphous SiO₂/largely crystalline HfO₂ with an oxide layer of Li", "family": "dipole layers between amorphous silica and largely crystalline hafnia", "design": {"dopant": "Li", "codopant": null, "share": 50}, "added_cations_1e14_per_cm2": {"Li": 7.26}, "method": "Learned potentials made this structure. NEP89 quenched the two films, and PET-MAD relaxed them, and then, with every mass set to 25 u, melted the middle of the stack at 5000 K, held it at 3200 K for 4.5 ps, cooled it to 1400 K in 9 ps and then to 100 K, and relaxed it. r²SCAN at 500 eV (PAW, Γ point, dipole correction) then relaxed it for up to 12 steps, towards 0.12 eV/Å. Atoms tagged 0 stayed where the potentials put them, and those tagged 2 moved as one body. The undoped stacks' and crystalline oxides' values were calculated beforehand in the DFT code, with the same PAW files. A threshold shift is the vacuum step of a blank, which is the same stack with a layer of HfO₂, less this stack's.", "check_against_measurements": "This method missed its check: for six elements, differences between mean shifts were 0.32 V off, where 0.25 was allowed and predicting no change gives 0.44. That supports a large change's direction, and not its size. The other quantities are unchecked. No measured shift was compared for Li.", "limits": "There is no silicon channel, gate metal or fixed charge, and the layer was put at the interface by hand. The potentials have no explicit long-range electrostatics. PET-MAD's energies favour large dipoles more than r²SCAN's do, so it probably exaggerates differences between layers. The slab's free faces can set its gap. The melt's height is fixed by an assumed volume for each oxide, which the added thickness mostly repeats.", "note": "This is one small glass. Its step scatters from glass to glass by 0.6 to 1.2 V, depending on the layer, so only the mean of many is a prediction. A state's shares are as the DFT code divides it among the atoms, and another division would give other shares.", "zero_of_the_shifts": "The blank only adds HfO₂ to HfO₂, which should shift nothing, yet its vacuum step lies 0.26 ± 0.05 V from that of the stack with no layer, for an unknown cause. So the zero of these shifts is unsure by about that much, and those from the blank were mostly more negative than the measured ones.", "threshold_shift_of_all_cells_V": {"mean": -0.852, "standard_error": 0.079, "cells": 126, "mean_from_the_stack_with_no_layer": -0.586}, "r2SCAN": {"vacuum_step_hafnia_less_silica_eV": -0.843, "slab_gap_eV": 4.466, "highest_filled_state_shares": {"O": 0.94, "Si": 0.04, "Hf": 0.0, "Li": 0.02}, "lowest_empty_state_shares": {"O": 0.44, "Si": 0.01, "Hf": 0.54, "Li": 0.01}, "threshold_shift_V": -0.155, "largest_force_left_eV_per_angstrom": 0.998, "dopants": {"Li": {"effective_coordination_number": 2.74, "oxygen_bond_angstrom": 1.93, "share_of_its_oxygens_on_Si": 0.6, "share_of_its_oxygens_on_Hf": 0.65}}, "Si_O_Si_bridges": 43, "oxygens_on_one_Si": 11, "O_O_bonds": 0}, "structure_from_the_learned_potentials": {"cell_angstrom": [10.5, 10.5, 28.0], "elements": "O O Si Si Si Si O Si O O O Si O O O O O O O O Si Si Si Si O O O O O O O Si O O O O O O Si O Si O O O Si Si Si Si O O Si Si Si O O O Si O O O O O O Si Si Si O O O O O O Hf O O O Hf O Hf O O Hf Hf O Hf O O O O Hf O Hf Hf O O O O O O O O O O O O O O O O Hf O O Hf Hf O Hf O O O O Hf Hf Hf O Hf Hf Hf Hf O O O O O O Hf O O O O Hf Hf O O Hf O O O Li Li Li Li Li O Li Li Li", "tags": "010000111110011101010010010000100010011011011011111011111011000100110000112111222221222122211122112221212111111212222112121212211211222112112121111111111111", "positions_angstrom": [[1.488, 1.186, 7.249], [3.534, 1.391, 10.169], [5.208, 3.607, 6.593], [2.001, 6.512, 8.814], [0.108, 1.765, 7.944], [2.524, 10.424, 7.023], [0.532, 4.204, 13.986], [8.248, 0.893, 12.132], [1.586, 0.19, 12.627], [4.719, 9.655, 10.576], [6.315, 4.163, 10.717], [10.142, 4.735, 8.243], [2.964, 9.984, 8.542], [9.259, 7.825, 10.439], [4.25, 7.197, 11.454], [6.683, 0.943, 12.7], [0.076, 7.246, 5.45], [9.292, 0.565, 13.327], [6.92, 10.474, 6.462], [5.866, 8.861, 12.823], [5.449, 0.636, 6.796], [6.545, 5.991, 6.735], [4.639, 4.831, 14.693], [3.738, 6.014, 6.458], [5.057, 3.62, 8.21], [4.258, 5.016, 10.167], [7.717, 6.801, 5.979], [5.443, 2.107, 6.116], [2.614, 6.814, 5.626], [1.752, 9.341, 6.091], [2.116, 7.244, 10.222], [5.653, 4.68, 9.273], [9.348, 0.839, 7.434], [1.266, 7.563, 7.818], [6.692, 8.005, 10.53], [9.539, 5.99, 7.423], [3.376, 6.123, 8.043], [2.118, 5.778, 12.392], [0.757, 4.828, 12.568], [9.103, 8.836, 6.564], [5.334, 8.36, 11.344], [0.136, 1.859, 9.58], [10.342, 3.314, 7.463], [8.732, 2.274, 11.404], [4.857, 4.4, 11.64], [9.23, 7.217, 6.379], [2.807, 9.995, 13.419], [5.785, 10.313, 13.525], [0.662, 3.549, 11.439], [9.298, 4.192, 9.563], [9.897, 3.016, 10.538], [4.172, 0.146, 9.421], [2.547, 7.287, 11.831], [5.048, 5.104, 13.123], [10.0, 5.773, 12.033], [0.829, 8.047, 12.195], [9.859, 7.36, 11.887], [7.96, 9.428, 8.659], [3.024, 8.436, 13.02], [8.244, 10.179, 11.075], [6.523, 4.466, 6.167], [3.907, 4.44, 6.03], [3.986, 0.092, 6.276], [8.027, 8.86, 10.164], [1.427, 7.761, 6.201], [8.323, 10.082, 7.232], [3.941, 3.155, 11.928], [5.3, 3.511, 15.391], [5.176, 6.732, 6.268], [1.083, 5.178, 8.854], [6.45, 5.825, 8.385], [5.37, 0.556, 8.415], [7.644, 1.938, 18.431], [3.099, 4.898, 15.251], [7.642, 4.333, 20.728], [9.071, 8.125, 13.094], [5.932, 9.743, 17.161], [9.374, 5.711, 18.926], [7.642, 8.114, 22.107], [0.647, 6.868, 20.526], [4.142, 4.339, 20.738], [5.893, 5.45, 21.011], [4.14, 8.117, 22.113], [9.417, 8.253, 18.468], [5.892, 0.206, 21.02], [0.642, 4.338, 20.737], [9.392, 1.568, 22.5], [7.824, 3.309, 16.802], [2.391, 1.573, 22.507], [4.142, 2.869, 22.131], [5.892, 1.57, 22.497], [0.611, 7.022, 18.466], [7.581, 7.201, 18.368], [0.586, 0.518, 16.9], [2.392, 9.266, 22.544], [2.392, 4.018, 22.55], [9.445, 0.523, 18.903], [7.587, 8.546, 16.686], [9.388, 4.014, 22.549], [0.645, 9.592, 20.727], [4.134, 1.62, 20.544], [6.06, 5.708, 18.686], [2.391, 6.823, 22.491], [4.209, 0.353, 13.301], [7.641, 1.616, 20.542], [9.434, 3.022, 18.737], [2.421, 0.537, 18.838], [4.174, 8.742, 16.749], [0.467, 3.266, 16.706], [6.269, 4.638, 16.952], [5.881, 0.56, 18.867], [4.13, 6.868, 20.527], [9.308, 9.79, 17.167], [0.644, 8.116, 22.112], [5.894, 9.261, 22.539], [2.392, 0.211, 21.025], [7.642, 9.588, 20.721], [2.547, 3.042, 18.096], [6.05, 8.409, 18.67], [4.14, 9.593, 20.728], [0.013, 9.525, 13.632], [0.642, 2.868, 22.132], [4.167, 1.894, 18.509], [9.393, 6.818, 22.479], [0.644, 1.839, 18.388], [9.392, 5.449, 21.011], [2.392, 5.456, 21.016], [2.544, 9.967, 16.918], [4.19, 0.839, 16.829], [5.895, 4.015, 22.55], [7.911, 5.858, 16.766], [9.972, 9.039, 15.428], [5.89, 6.821, 22.478], [0.644, 1.62, 20.545], [7.642, 2.866, 22.128], [2.228, 5.686, 18.654], [1.62, 8.5, 17.792], [9.391, 9.259, 22.537], [0.405, 5.863, 16.778], [9.388, 4.496, 17.315], [9.394, 0.205, 21.02], [5.785, 3.065, 18.272], [7.64, 6.862, 20.524], [2.009, 4.619, 16.886], [5.365, 5.992, 15.61], [7.713, 0.566, 17.011], [6.023, 10.322, 15.077], [4.514, 7.341, 18.73], [3.347, 3.226, 10.0], [4.655, 1.543, 11.735], [8.408, 7.857, 15.017], [0.203, 2.706, 14.832], [2.134, 9.898, 14.906], [2.004, 1.581, 11.366], [5.148, 1.659, 15.399], [4.399, 7.572, 15.339]]}, "structure_after_r2SCAN": {"cell_angstrom": [10.5, 10.5, 28.0], "elements": "O O Si Si Si Si O Si O O O Si O O O O O O O O Si Si Si Si O O O O O O O Si O O O O O O Si O Si O O O Si Si Si Si O O Si Si Si O O O Si O O O O O O Si Si Si O O O O O O Hf O O O Hf O Hf O O Hf Hf O Hf O O O O Hf O Hf Hf O O O O O O O O O O O O O O O O Hf O O Hf Hf O Hf O O O O Hf Hf Hf O Hf Hf Hf Hf O O O O O O Hf O O O O Hf Hf O O Hf O O O Li Li Li Li Li O Li Li Li", "tags": "010000111110011101010010010000100010011011011011111011111011000100110000112111222221222122211122112221212111111212222112121212211211222112112121111111111111", "positions_angstrom": [[1.488, 1.186, 7.249], [3.546, 1.397, 10.204], [5.208, 3.607, 6.593], [2.001, 6.512, 8.814], [0.108, 1.765, 7.944], [2.524, 10.424, 7.023], [0.699, 4.226, 14.015], [8.35, 0.946, 11.987], [1.698, 0.222, 12.594], [4.737, 9.608, 10.506], [6.512, 4.191, 10.599], [10.142, 4.735, 8.243], [2.964, 9.984, 8.542], [9.284, 7.748, 10.41], [4.277, 7.231, 11.477], [6.756, 1.005, 12.363], [0.076, 7.246, 5.45], [9.296, 0.653, 13.244], [6.92, 10.474, 6.462], [5.941, 8.902, 12.782], [5.449, 0.636, 6.796], [6.545, 5.991, 6.735], [5.331, 5.355, 14.53], [3.738, 6.014, 6.458], [5.057, 3.62, 8.21], [4.363, 4.998, 10.274], [7.717, 6.801, 5.979], [5.443, 2.107, 6.116], [2.614, 6.814, 5.626], [1.752, 9.341, 6.091], [2.203, 7.257, 10.188], [5.653, 4.68, 9.273], [9.348, 0.839, 7.434], [1.266, 7.563, 7.818], [6.752, 8.031, 10.532], [9.539, 5.99, 7.423], [3.376, 6.123, 8.043], [2.174, 5.812, 12.365], [0.84, 4.858, 12.591], [9.103, 8.836, 6.564], [5.379, 8.363, 11.323], [0.232, 1.875, 9.583], [10.342, 3.314, 7.463], [8.824, 2.332, 11.309], [5.215, 4.472, 11.658], [9.23, 7.217, 6.379], [3.009, 10.089, 13.313], [5.927, 10.433, 13.314], [0.777, 3.613, 11.418], [9.343, 4.217, 9.576], [10.015, 3.082, 10.53], [4.172, 0.146, 9.421], [2.573, 7.332, 11.812], [5.64, 5.401, 12.932], [10.047, 5.759, 12.089], [0.872, 8.061, 12.056], [9.901, 7.336, 11.872], [7.96, 9.428, 8.659], [3.02, 8.507, 12.988], [8.506, 10.161, 11.007], [6.523, 4.466, 6.167], [3.907, 4.44, 6.03], [3.986, 0.092, 6.276], [8.103, 8.834, 10.143], [1.427, 7.761, 6.201], [8.323, 10.082, 7.232], [4.372, 3.25, 12.177], [5.941, 4.047, 15.298], [5.176, 6.732, 6.268], [1.083, 5.178, 8.854], [6.45, 5.825, 8.385], [5.37, 0.556, 8.415], [8.465, 2.514, 18.138], [3.8, 5.546, 15.03], [8.475, 4.987, 20.461], [9.142, 8.132, 13.073], [6.703, 10.307, 16.972], [10.176, 6.306, 18.632], [8.476, 8.768, 21.84], [1.48, 7.521, 20.258], [4.975, 4.993, 20.47], [6.726, 6.103, 20.744], [4.974, 8.771, 21.846], [10.14, 8.857, 18.24], [6.726, 0.859, 20.752], [1.475, 4.992, 20.47], [10.225, 2.222, 22.232], [8.625, 3.897, 16.53], [3.224, 2.227, 22.24], [4.975, 3.523, 21.864], [6.726, 2.224, 22.23], [1.35, 7.64, 18.205], [8.355, 7.801, 18.117], [1.293, 1.243, 16.523], [3.226, 9.919, 22.277], [3.225, 4.671, 22.283], [10.271, 1.127, 18.616], [8.296, 9.104, 16.451], [10.222, 4.667, 22.282], [1.478, 10.246, 20.46], [4.968, 2.274, 20.277], [6.88, 6.299, 18.412], [3.224, 7.476, 22.223], [4.386, 0.41, 12.954], [8.474, 2.269, 20.275], [10.221, 3.631, 18.454], [3.204, 1.189, 18.573], [4.886, 9.227, 16.82], [1.372, 3.899, 16.596], [7.075, 5.204, 16.708], [6.726, 1.176, 18.617], [4.963, 7.522, 20.26], [10.133, 10.348, 16.888], [1.477, 8.769, 21.845], [6.727, 9.915, 22.272], [3.225, 0.865, 20.758], [8.475, 10.242, 20.454], [3.458, 3.729, 17.914], [6.877, 9.037, 18.516], [4.974, 10.246, 20.46], [0.054, 9.634, 13.347], [1.475, 3.522, 21.864], [5.012, 2.52, 18.246], [10.226, 7.472, 22.212], [1.433, 2.445, 18.132], [10.225, 6.103, 20.744], [3.225, 6.109, 20.749], [3.358, 10.527, 16.76], [5.017, 1.4, 16.609], [6.728, 4.669, 22.283], [8.713, 6.461, 16.446], [10.656, 9.391, 15.191], [6.724, 7.475, 22.21], [1.477, 2.274, 20.277], [8.475, 3.52, 21.86], [3.066, 6.424, 18.417], [2.107, 9.272, 17.559], [10.224, 9.912, 22.27], [1.23, 6.475, 16.525], [10.21, 5.079, 17.002], [10.227, 0.859, 20.753], [6.639, 3.668, 18.051], [8.474, 7.516, 20.256], [2.861, 5.272, 16.742], [6.153, 6.536, 15.325], [8.509, 1.111, 16.71], [6.36, 10.568, 14.816], [5.258, 8.071, 18.48], [3.218, 3.309, 10.601], [4.824, 1.647, 11.605], [8.74, 7.869, 15.033], [1.011, 2.78, 15.014], [2.944, 10.22, 14.873], [1.813, 1.067, 10.903], [5.853, 2.172, 15.089], [5.208, 8.173, 15.252]]}, "run_times": ["melt and quench of 2 cells with the learned potential PET-MAD, 64 runs (156 atoms): 1,979 to 5,468 s each on 4 vCPUs (AMD EPYC, Intel Xeon).", "r²SCAN relaxation, 126 runs (156 atoms): 79 to 797 s each on 16 vCPUs (AMD EPYC, Intel Xeon).", "HSE06 single point, 4 runs (156 atoms): 360 to 636 s each on 16 vCPUs (AMD EPYC, Intel Xeon)."]}